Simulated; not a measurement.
{"step": "WCl5* + B* → WCl4* + BCl*", "face": "W(110)", "about": "Part of a network of reactions for the thermal atomic layer deposition of W on itself. The slab was cut from the crystal at rev-vdW-DF2's lattice (a = 3.172 Å), and is 6.7 Å thick, with its lowest 50% of atoms held. In rev-vdW-DF2's tests of this slab with Cl, CO and an adatom, a finer k-mesh than the energies' moved an energy of adsorption by up to 0.04 eV (2.1%), a wider cell (where the site was the same) by 0.010 eV (0.5%), and more held layers by 0.02 eV (0.8%), where the percentages are of those energies' mean size.", "method": "Plane-wave PAW DFT in our DFT code. rev-vdW-DF2 made the structures and vibrations, from starts that learned potentials proposed, and r²SCAN+rVV10, optB88-vdW and RPBE are single points on those structures. optB88-vdW is close kin to rev-vdW-DF2, so their agreement shows little, and RPBE has no dispersion, so it binds large fragments too weakly. A star marks what is adsorbed. Each fragment is alone in its cell on a clean face, where a film that grows is crowded and rough. Energies are electronic, with no zero-point energy unless they say so. The slab is W64, with its lowest 32 atoms held, in a cell of 1.14 nm² by 25 Å, with a dipole correction. Its k-mesh is 3×3 for structures and 3×3 for energies, which are extrapolated from a Gaussian smearing of 0.2 eV. Each energy had a search for lower electronic states. rev-vdW-DF2's also tested for a magnet, and the other methods have spin only where it found one. Wavenumbers are with the slab held still, so by the reduced mass the stretch of a bond to one of its atoms is too low, by up to about half where that atom is much the lighter. Reactants and products are each at their lowest found, and apart, from runs that aren't among those timed here. For a metal complex that any cycle doses, a whole silane, H2, O2, O3 and N2O, that is only among the forms in which it lands from the gas. Atoms count as bonded within 1.22 times the sum of their covalent radii plus 0.1 Å, and hollows of different stacking aren't told apart.", "search": "The learned potential PET-MAD began 36 scans and 80 guesses with the bonds half made, and refined the lowest. Another learned potential climbed from 32 copies of the lowest tops. A second search began from a low pose of WCl5* that DFT had relaxed. DFT tried 2 of the lowest paths, and a lower one may exist. Moves between sites and conformers are taken to be faster than the step. One calculator jumped between all these structures, which is the likely cause of any warning on its trajectory's energy.", "known_errors": ["Against 15 barriers of small molecules on Ru, Rh, Ir and NiAl, derived from measurements (three are those of functionals that match molecular beams, one of them RPBE), the mean absolute error was 0.41 eV (46% of the mean size) in rev-vdW-DF2, 0.50 (55%) in r²SCAN+rVV10, 0.35 (39%) in optB88-vdW and 0.16 (18%) in RPBE. On average rev-vdW-DF2 put the 7 from the gas 0.56 eV (77%) too low, the 5 splittings on the surface 0.29 eV (31%) too low and the 3 recombinations 0.28 eV (22%) too high. In rev-vdW-DF2, 29 differences between them of over 0.2 eV (0.87 on average) were 58% off, and 86% had the right sign. So rev-vdW-DF2 missed our pass mark (0.2 eV and 25%, with differences under 50% off and 85% right in sign). RPBE met it. Trends between faces are barely tested. No measured case had a halogen, a precursor or a large ligand, or was on Mo or a silicide.", "In all 26 whole reactions that were checked against tabulated enthalpies (of metal halides, carbonyls and RuO₄), all four methods put the way from the gaseous precursor to the film too far uphill, by a mean 1.6 to 1.9 eV a molecule (47% to 57% of the mean size). Their spread doesn't show this error, and how it's shared among the steps is unknown.", "A random 162 steps were searched again on PET-MAD alone, about three times as hard and from another seed. In rev-vdW-DF2 its top was over 0.1 eV lower (about 14% of a typical barrier) in 24, and that much higher in 11. Only 10 of the lower ones were converged saddles that lead to the products, and those were at most 0.5 eV lower.", "As a test of the program alone, VASP made r²SCAN+rVV10 single points on the same structures for 1099 steps of smaller fragments without spin. Its barriers differed from our DFT code's by a mean 0.004 eV (0.6% of their mean size), and by at most 0.03."], "outcome": "On the lowest proposed path DFT couldn't converge this step's saddle, so the barrier is only an estimate, which may be too high or too low. The top is no stationary point: DFT relaxed it with its reacting coordinates held where PET-MAD's path was highest, and with springs on any other bond within the adsorbate that was about to part. ", "reaction_energy_eV": {"rev-vdW-DF2": -0.31, "r²SCAN+rVV10": -0.2, "optB88-vdW": -0.33, "RPBE": -0.45, "range": "0.25 eV, 78% of their mean size (0.13 eV without RPBE)", "signs": "agree"}, "in_rev-vdW-DF2": {"apart": {"WCl5*": "W to 4 W; Cl to 1 W (×2); Cl to 2 W (×2)", "B*": "B to 4 W", "WCl4*": "W to 4 W; Cl to 1 W (×3); Cl to 2 W", "BCl*": "B to 4 W"}, "at_the_top": {"bonds_to_the_slab_Å": {"W1–W(s)": [2.59, 2.66, 3.15], "Cl2–W(s)": [2.48], "Cl3–W(s)": [2.59, 2.62, 2.92], "Cl5–W(s)": [2.45], "Cl6–W(s)": [2.51, 2.53, 2.56], "B7–W(s)": [2.09, 2.1, 2.43, 2.46]}, "own_bonds_Å": {"W1–Cl2": 2.41, "W1–Cl3": 2.43, "W1–Cl4": 2.35, "W1–Cl5": 2.54}, "bader_charge_e": -2.33, "bader_charges_e": {"W1": 1.11, "Cl2": -0.54, "Cl3": -0.56, "Cl4": -0.53, "Cl5": -0.55, "Cl6": -0.56, "B7": -0.71}, "work_function_eV": {"clean": 5.02, "with_it": 5.33}, "d_band_centre_of_the_bonded_atoms_when_clean_eV": 0.0, "largest_move_of_a_slab_atom_Å": 0.17, "wavenumbers_cm-1": "27 48 57 69 121 127 132 140 146 189 197 208 222 249 256 261 290 294 328 565 611", "structure_Å": "W1 0.00 0.00 2.24; Cl2 2.00 1.28 2.63; Cl3 1.48 -1.92 2.09; Cl4 -0.67 0.53 4.43; Cl5 -2.01 -1.52 2.50; Cl6 -2.16 2.24 1.95; B7 -3.54 5.13 1.25; W(s) -0.74 1.29 0.12; W(s) 0.15 -1.33 -0.06; W(s) 1.98 1.29 0.14; W(s) -2.53 6.46 -0.03; W(s) 2.97 -1.38 0.01; W(s) -2.57 -1.36 0.12; W(s) -3.55 1.27 0.03; W(s) -1.74 3.94 0.13; W(s) -4.53 3.79 -0.02; W(s) -5.29 6.37 0.06"}}, "run_times": ["a search for a fragment's poses with the learned potential PET-MAD (70 atoms): 899 s on 16 vCPUs (AMD EPYC).", "a search for a step's saddles with the learned potential PET-MAD, 2 runs (71 atoms): 1,685 to 3,836 s each on 16 vCPUs (Intel Xeon).", "rev-vdW-DF2 search for a saddle and its ends in our DFT code, with the learned potential PET-MAD choosing the steps, 3 runs (71 atoms): 935 to 5,921 s each on 16 vCPUs (AMD EPYC).", "rev-vdW-DF2 relaxation of a slab in our DFT code (64 atoms): 78 s on 16 vCPUs (Intel Xeon).", "rev-vdW-DF2 single point on a slab in our DFT code, with a search for lower electronic states, 3 runs (64 to 71 atoms): 122 to 793 s each on 16 vCPUs (AMD EPYC, Intel Xeon).", "r²SCAN+rVV10 single point on a slab in our DFT code, with a search for lower electronic states, 2 runs (64 to 71 atoms): 151 to 248 s each on 16 vCPUs (AMD EPYC).", "optB88-vdW single point on a slab in our DFT code, with a search for lower electronic states, 2 runs (64 to 71 atoms): 45 to 84 s each on 16 vCPUs (AMD EPYC).", "RPBE single point on a slab in our DFT code, with a search for lower electronic states, 2 runs (64 to 71 atoms): 29 to 40 s each on 16 vCPUs (AMD EPYC).", "searches for saddles and their ends with a learned potential, and not DFT (71 atoms): 31 s on one shared H100.", "rev-vdW-DF2 force constants of an adsorbate by finite differences in our DFT code, 2 runs (71 atoms): 648 to 672 s each on 16 vCPUs (AMD EPYC, Intel Xeon)."]}